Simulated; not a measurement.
{"property": "adsorption energy", "adsorbate": "SiH2", "adsorbate_name": "silylene", "adsorbate_formula": "H2Si", "surface": "bare Ir(111)", "series": ["Adsorption of SiHx on bare Ir(111), changing the number of H", "Adsorption of SiH2 on the close-packed faces of bare metals, changing the metal"], "definition": "The energy of the slab with one adsorbate, less those of the relaxed clean slab and the free adsorbate, so that a negative one means binding. It has no zero-point, thermal or spin–orbit term.", "method": "Plane-wave PAW DFT, with a dipole correction and Gaussian smearing of 0.2 eV, extrapolated to none. r²SCAN+rVV10 relaxed the slabs at a cutoff of 570 eV with a shifted 2×2 mesh, and their energies are single points with a shifted 3×3 mesh. rev-vdW-DF2, vdW-DF2 and RPBE each relaxed the lowest structure and its references again, with no search of its own (so a looser form may be lower in it) and with the slab scaled to its own lattice, at 510 eV (570 for vdW-DF2). The free adsorbate is in a box, at Γ with 0.01 eV of smearing. The DFT code's cutoffs are the middle of a smooth edge, and its single points have its search for lower electronic states. The slab's runs have no spin.", "slab": "The slab was cut from the bulk crystal, with 4 atomic layers. The lowest 2 are held at the bulk's places. Its cell has 64 Ir, and one adsorbate on one side, which is 0.98 per nm².", "search": "The learned potential PET-MAD with D3 and another learned potential proposed poses from 208 starts and 24 further moves. DFT took a few steps in 9 trials, and went on to relax 5. The search was for the whole molecule, and didn't look for its reactions, whose products may lie much lower. Starts were put in contact, so a barrier may lie between the gas and a structure here.", "known_errors": "Against 21 measured energies of atoms, CH₃, CO and NO on late transition metals, most at a higher coverage than ours, r²SCAN+rVV10 failed our check. It missed them by 0.55 eV on average (23% of their mean), always binding too strongly, and changes between like cases by 0.14 eV (38%). The other methods' errors in the energies were 20% in rev-vdW-DF2, 8% in vdW-DF2 and 8% in RPBE. For CO and NO alone r²SCAN+rVV10's error was 51%, and it put CO on another site on 4 of 5 metals where it is measured on top. None of those adsorbates had Si. Against the RPA on its own structures, on Cu, Ru, Mo and TiN, r²SCAN+rVV10 bound molecules more strongly by 0.42 eV on average (44%, in 38 cases), and atoms and radicals by 0.45 eV (12%, in 17). rev-vdW-DF2 did so by 21% and 13%. In 70 random cases, two searches that were at least as thorough as this one differed by over 0.05 eV in five (by up to 1.2 eV, or about 50%), and in a sixth only one of them found a minimum with the molecule whole. So a lower structure is missed in a few per cent or more. In 25 cases, 1.3 to 2 times the area moved the energy by 0.02 eV on average (1%), and 0.19 at most. On ten metallic faces two more held layers moved CO's and O's energies by 0.06 eV on average (2%), and by 0.13 at most. ", "outcome": "No start stayed whole when DFT relaxed it, even one that began with no bond to the surface, so there is no value for the whole adsorbate. The rest is for the lowest product of those starts or of the same at other sites, which needn't be the lowest that there is.", "energy_of_that_product_eV": {"r²SCAN+rVV10": -5.57, "rev-vdW-DF2": -4.97, "vdW-DF2": -3.91, "RPBE": -4.46}, "agreement": "The 4 functionals agree on the sign. They span 1.66 eV, or 30% of r²SCAN+rVV10's value.", "in_r²SCAN+rVV10": {"geometry": {"about": "A bond here is a distance within 0.4 Å of the sum of two covalent radii, or 0.3 Å with H.", "binding": "It is split into SiH (bonded to the surface's Ir) and H (bonded to the surface's Ir). Within the adsorbate 1 Si–H bond opened.", "bonds_to_the_surface": {"adsorbate Si (which had bonds to 2 H) to surface Ir": {"ang": [2.3, 2.3, 2.36], "bond_index_ICOBI": [0.65, 0.65, 0.5]}, "adsorbate H (which had bonds to 1 Si) to surface Ir": {"ang": [1.59], "bond_index_ICOBI": [0.52]}}, "height_of_its_lowest_Si_over_the_outermost_Ir_ang": 1.72, "its_most_changed_bonds_free_and_adsorbed_ang": {"Si–H": [[1.523, 1.482]]}, "largest_move_in_the_slab_but_for_H_ang": {"Ir": 0.22}, "shortest_distance_to_its_periodic_images_ang": 8.97}, "rVV10's_term_within_the_whole_eV": -0.26, "bader_charges_e": {"net_on_the_adsorbate's_atoms": 1.38, "at_its_closest_bonds_before_and_after": {"adsorbate Si (which had bonds to 2 H)": [1.39, 2.09], "adsorbate H (which had bonds to 1 Si)": [-0.7, -0.07], "surface Ir": [-0.07, -0.54]}}, "dipole_of_the_free_adsorbate_debye": 0.19, "work_function_clean_and_covered_eV": [5.63, 5.21], "d_band_centre_of_the_clean_site_from_the_fermi_level_eV": {"Ir": -2.32}, "other_relaxed_structures": [{"binding": "It is split into SiH (bonded to the surface's Ir) and H (bonded to the surface's Ir). Within the adsorbate 1 Si–H bond opened.", "energy_from_the_same_zero_eV": -5.49}], "structure": {"about": "In Å, from the slab's nearest atom, with z along the outward normal.", "cell_ang": [[10.844, 0.0, 0.0], [-5.422, 9.391, 0.0], [0.0, 0.0, 24.0]], "adsorbate": ["Si -1.54 0.89 1.54", "H -1.52 0.88 3.02", "H 0.40 -0.23 1.53"], "nearest_atoms_of_the_slab": ["Ir 0.00 0.00 0.00", "Ir -2.86 0.00 -0.13", "Ir -1.43 2.48 -0.13", "Ir 1.30 -2.33 -0.20", "Ir 2.67 0.04 -0.20", "Ir -1.44 -2.34 -0.20", "Ir 1.31 2.41 -0.20", "Ir -4.17 2.41 -0.20", "Ir -1.43 0.83 -2.34", "Ir -0.08 -1.50 -2.35"]}}, "as_the_other_functionals_relaxed_it": {"rev-vdW-DF2": {"lattice_longer_by_percent": 0.6, "bond_from_its_Si_to_Ir_ang": 2.32}, "vdW-DF2": {"lattice_longer_by_percent": 4.0, "bond_from_its_Si_to_Ir_ang": 2.35}, "RPBE": {"lattice_longer_by_percent": 1.4, "bond_from_its_Si_to_Ir_ang": 2.33}}, "orbital_levels_from_the_vacuum_eV": {"about": "An empty level within 1.2 eV of the vacuum is left out.", "r²SCAN+rVV10": {"free_adsorbate": {"highest_filled": -6.02, "lowest_empty": -3.78}}}, "runs_below": "They are those on the slab with its adsorbate, and any that ran out of memory. The references' had like inputs, and are left out with their warnings. The first steps were stopped after six on purpose, which the DFT code can call a failure.", "run_times": ["relaxations with a learned potential, and not DFT (67 atoms): 12 s on one shared H100.", "search for poses with the learned potential PET-MAD-S 1.6.0 and D3 (67 atoms): 454 s on 16 vCPUs (AMD EPYC).", "r²SCAN+rVV10 first steps from several poses in the DFT code, 3 runs (67 atoms): 391 to 1,315 s each on 8 vCPUs (Intel Xeon).", "r²SCAN+rVV10 relaxation, 5 runs (67 atoms): 86 to 326 s each on 8 vCPUs (AMD EPYC, Intel Xeon).", "r²SCAN+rVV10 single point, 2 runs (67 atoms): 433 to 544 s each on 8 vCPUs (AMD EPYC).", "rev-vdW-DF2 relaxation (67 atoms): 113 s on 8 vCPUs (AMD EPYC).", "rev-vdW-DF2 single point (67 atoms): 156 s on 8 vCPUs (Intel Xeon).", "vdW-DF2 relaxation (67 atoms): 156 s on 8 vCPUs (AMD EPYC).", "vdW-DF2 single point (67 atoms): 160 s on 8 vCPUs (Intel Xeon).", "RPBE relaxation (67 atoms): 68 s on 8 vCPUs (AMD EPYC).", "RPBE single point (67 atoms): 78 s on 8 vCPUs (AMD EPYC)."]}